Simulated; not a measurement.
{"formula": "ScMgB4", "space_group": "Immm", "property": "orbital make-up of the electronic states", "method": {"name": "r²SCAN, with Löwdin's projections of the states", "program": "our DFT code", "known_error": "In our tests on 61 crystals, our DFT code and VASP agreed within 0.05 eV on a centre and 1 point on a share nine times in ten, but another choice of orbitals often changes a share by 10 to 60% of itself, and typically moves a centre by 0.1 eV, or by 0.3 for an early metal's d and 0.7 for a metal's p."}, "notes": ["Our DFT code projects the states on free atoms' orbitals, made orthogonal by Löwdin's method, and our own script averages over energy, so counts and shares are approximate.", "A shell's centre is the mean energy of the middle 80% of its filled states, over all its element's atoms, and its marks are the means around their 10% and 90% points. Its count includes its share of the bonds, so a formally empty shell has one too.", "Energies are from the Fermi level, and states are counted down to −17 eV. A shell may have gaps between its marks, so its centre is a mean and needn't be a level. Weight in a distant band can pull a mark far out, and the centre too.", "Densities of states are of both spins, and are converged to about 5%, except beside narrow peaks and in dips. Those at the Fermi level are averaged over about 0.1 eV, so beside a steep edge they take in its tail.", "The rest of the states lies in shells that aren't named, such as most elements' outer s, or in no orbital, as between the atoms. Most metals' empty p shells aren't projected on, so their neighbours' counts and shares take in part of that weight.", "The d shell of Sc is wide enough to take in part of the neighbours' states, so its weight in the filled states and at the Fermi level can be too high."], "structure": {"cell": {"a": 3.114, "b": 5.344, "c": 7.091}, "sites": [["Sc", "2a", 0, 0, 0], ["Mg", "2c", 0.5, 0.5, 0], ["B", "8l", 0, 0.3303, 0.2551]], "relaxed_in": "r²SCAN", "starting_structure": "a calculated one from the Open Quantum Materials Database"}, "values": {"filled_shells": {"Sc 3d": {"electrons_per_atom": 1.8, "centre_eV": -3.21, "lower_mark_eV": -8.5, "upper_mark_eV": -0.7}, "B 2p": {"electrons_per_atom": 2.7, "centre_eV": -3.92, "lower_mark_eV": -8.7, "upper_mark_eV": -1.2}}, "states_at_the_fermi_level_per_eV_per_atom": 0.17, "mean_states_per_eV_per_atom_in_ranges_from_the_fermi_level": {"−1.5 to 0 eV": 0.23, "−0.3 to 0 eV": 0.14, "0 to 0.3 eV": 0.2, "0 to 1.5 eV": 0.21}, "shares_at_the_fermi_level_percent": {"B 2p": 61, "Sc 3d": 32, "the rest": 7}, "states_at_the_fermi_level_per_eV_per_atom_of_its_element": {"Sc 3d": 0.32, "B 2p": 0.15}}, "ground_state": {"method": "r²SCAN", "program": "our DFT code", "energy_above_hull_meV_per_atom": 5, "magnetic_order": "none"}, "notes_on_the_results": {"notes": ["Within 1.5 eV of the Fermi level the density of states, per eV and atom and averaged over about 0.1 eV, is highest (0.33) at −1.20 eV. Within 1.5 eV of the Fermi level it is lowest (0.13) at −0.20 eV."]}, "run_times": {"this_property": ["Our DFT code, r²SCAN single point with density of states (6 atoms, 13×13×13 k-mesh, 24×24×24 k-mesh for the density of states): 18 s on 16 vCPUs (AMD EPYC)."]}}